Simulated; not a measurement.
{"formula": "Ba2CuTeO6", "space_group": "C2/m", "property": "relaxed structure and ground state", "method": {"name": "revPBE+D3", "program": "dft", "in_general": "The crystal is relaxed with density functional theory in a plane-wave PAW code, using revPBE+D3, with spin. That is revPBE, a GGA functional, with the D3(BJ) correction for dispersion forces. DFT starts from a learned potential's guess (PET-MAD or PET-OMat) where that lies near the starting structure, and from the starting structure too where the guess goes far. A few collinear magnetic orders are tried wherever a moment survives, and the relaxation keeps the starting symmetry unless such an order lowers it. All this is at 0 K, for perfectly ordered crystals, without zero-point energy, spin–orbit coupling or a Hubbard U."}, "caution": "Some of these results are doubtful; see the notes after them.", "values": {"volume_Å3_per_atom": 14.53, "density_g_per_cm3": 6.42, "formation_energy_eV_per_atom": -1.759, "band_gap_eV": 0.81, "least_direct_gap_eV": 0.88, "magnetic_order": "antiferromagnetic", "net_spin_moment_μB_per_formula_unit": 0.0, "largest_atomic_spin_moment_μB": 0.54}, "structure": {"cell": {"a": 10.412, "b": 5.721, "c": 10.199, "beta": 106.88}, "sites": [["Ba", "4i", 0.1319, 0, 0.3869], ["Ba", "4i", 0.285, 0, 0.8526], ["Cu", "4i", 0.4072, 0, 0.2138], ["Te", "2a", 0, 0, 0], ["Te", "2d", 0, 0.5, 0.5], ["O", "4i", 0.1667, 0, 0.1463], ["O", "4i", 0.3604, 0, 0.593], ["O", "8j", 0.0796, 0.2447, 0.9099], ["O", "8j", 0.0986, 0.268, 0.6333]], "relaxed_in": "revPBE+D3", "starting_structure": "a calculated one from the Open Quantum Materials Database", "before_relaxation": {"space_group": "C2/m", "cell": {"a": 10.242, "b": 5.714, "c": 10.159, "beta": 108.12}, "sites": [["Ba", "4i", 0.1287, 0, 0.3735], ["Ba", "4i", 0.2848, 0, 0.8555], ["Cu", "4i", 0.4066, 0, 0.2169], ["Te", "2a", 0, 0, 0], ["Te", "2d", 0, 0.5, 0.5], ["O", "4i", 0.1859, 0, 0.1251], ["O", "4i", 0.3626, 0, 0.5949], ["O", "8j", 0.0502, 0.2431, 0.8876], ["O", "8j", 0.1046, 0.2678, 0.6326]]}}, "notes_on_the_results": {"notes": ["Relaxed Ba₂CuTeO₆: space group C2/m, 20 atoms in the primitive cell, 14.53 Å³ per atom, 6.42 g/cm³", "Neighbours: Ba1 has 10 O at 2.58 to 3.16 Å [2 more O at 3.48 Å]. Ba2 has 11 O at 2.76 to 3.29 Å [1 more O at 3.55 Å]. Cu has 6 O (4 at 1.96 to 2.06 and 2 at 2.40 to 2.64 Å). Te1 and Te2 have 6 O at 1.93 to 1.98 Å [TeO₆ octahedron, angles 85 to 95°]. O1 has 1 Te at 1.93 Å, 1 Cu at 2.40 Å and 3 Ba (1 at 2.58 and 2 at 2.90 Å). O2 has 1 Te at 1.95 Å, 1 Cu at 2.64 Å and 4 Ba (1 at 2.68, 2 at 2.87 and 1 at 2.97 Å). O3 has 1 Cu at 1.96 Å, 1 Te at 1.98 Å (Cu–O–Te 160°) and 3 Ba (1 at 2.76, 1 at 2.83 and 1 at 3.29 Å). O4 has 1 Te at 1.96 Å, 1 Cu at 2.06 Å (Te–O–Cu 88°) and 4 Ba at 2.81 to 3.16 Å. The shortest Cu–Te distance is 2.80 Å, Ba–Cu 3.44 Å and Ba–Te 3.51 Å.", "DFT ends in this structure both from the starting structure and from a learned potential's guess.", "Formation energy: −1.759 eV per atom, from bcc Ba (space group Im-3m), fcc Cu (space group Fm-3m), trigonal Te (space group P3_121) and O₂ molecules.", "Magnetism: antiferromagnetic, with no net moment. Spins are opposed in all of the Cu–Cu pairs at 5.26 Å and in half at 5.44 Å. The spins form (110) layers 0.9 to 4.0 Å apart, two up and two down. The moments within atomic spheres, whose radii are about 0.4 of each atom's shortest bond and so grow with it, are Cu ±0.54, O3 ±0.04, O4 ±0.09 μB.", "This is the lowest state found from 13 collinear starts. On the structure relaxed from parallel spins, rougher runs with fewer k-points give the states these energies in meV per Cu, by the share of Cu–Cu pairs that are opposed: this order (all at 5.24 Å, half at 5.45 Å and all at 5.59 Å), −23; none at 5.24 Å, half at 5.45 Å and all at 5.59 Å, −20; all at 5.24 Å, half at 5.45 Å and none at 5.59 Å, −17.7; none at 5.24 Å, half at 5.45 Å and none at 5.59 Å, −13.7; parallel, 0. With each relaxed and with the full k-points, this state lies 25 meV per Cu below parallel spins. The list leaves out further states, from −9.6 up.", "This order shifts atoms by up to 0.01 Å, which is averaged out in the structure above.", "Band gap (revPBE+D3): 0.81 eV, indirect. The least direct gap is 0.88 eV. That is in the zone of the magnetic cell, which is twice as large as the crystal's primitive cell and folds its bands."]}, "run_times": {"this_calculation": ["revPBE+D3 single point, 10 runs (20 atoms): from 8 s (50 k-points, light settings) to 22 s (32 k-points, spin-polarised) on 4 vCPUs (AMD EPYC), summing to 2.5 min.", "revPBE+D3 single point, 15 runs (spin-polarised): from 7 s (40 atoms, 25 k-points, light settings) to 59 s (40 atoms, 32 k-points, light settings) on 16 vCPUs, summing to 4.5 min.", "revPBE+D3 relaxation, 3 runs (spin-polarised): from 12 s (20 atoms, 32 k-points, 8 steps) to 48 s (40 atoms, 40 k-points, 6 steps) on 16 vCPUs (AMD EPYC), summing to 73 s.", "revPBE+D3 single point with band energies, 3 runs (40 atoms, 96 k-points, spin-polarised): from 40 s (bands at 15 k-points) to 73 s (bands at 101 k-points) on 16 vCPUs (AMD EPYC), summing to 3.0 min.", "s-dftd3, D3 dispersion energies at several volumes (20 atoms): 1 s on 4 vCPUs (AMD EPYC).", "Together these used 2.5 vCPU-hours."]}}